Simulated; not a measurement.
{"formula": "C24H20Mn3N10O10", "space_group": "P-1", "property": "magnetocrystalline anisotropy and orbital moments", "method": {"name": "r²SCAN with spin–orbit coupling, in the projected form, by second variation, without the spins' canting", "program": "dft", "known_error": "On insulators with first-row d³ or high-spin d⁵ ions in our tests, it missed the measured anisotropy by up to 0.35 meV per magnetic atom. On eight of those in the DFT code, second variation missed by up to 0.13 meV, which was half of that crystal's measured value, and gave the wrong sign for one with a tiny anisotropy. r²SCAN has no unique form for spins that can tilt. On 60 random magnets with small cells, in the DFT code but with older PAW data and coarser k-meshes, the spin–orbit part in its multicollinear form, which we trust less, differed from the projected form's by a median of 21%, and had the other sign for 6."}, "notes": ["These values belong to the calculated collinear order, which may well not be the real one, and another order would have others.", "The anisotropy is for 0 K, and includes the dipolar energy.", "The remaining notes are on the crystal's structure and ground state.", "r²SCAN makes azides too stable beside N₂. So an azide can seem stable though the real one would release energy by giving off N₂.", "Without a U, the gap in r²SCAN+rVV10 of a compound with moments on an open d shell can be several times too narrow.", "r²SCAN+rVV10 can choose the wrong magnetic order, or give one to a crystal that really has none."], "caution": "Some of these results are doubtful; see the notes after them.", "structure": {"cell": {"a": 6.427, "b": 10.026, "c": 11.469, "alpha": 72.08, "beta": 75.03, "gamma": 86.02}, "sites": [["Mn", "1a", 0, 0, 0], ["Mn", "2i", 0.2694, 0.1637, 0.1801], ["C", "2i", 0.0095, 0.4918, 0.6664], ["C", "2i", 0.0179, 0.3827, 0.305], ["C", "2i", 0.0814, 0.6293, 0.2416], ["C", "2i", 0.1455, 0.0212, 0.7032], ["C", "2i", 0.194, 0.6209, 0.123], ["C", "2i", 0.2122, 0.4906, 0.1021], ["C", "2i", 0.2771, 0.084, 0.467], ["C", "2i", 0.2709, 0.1138, 0.5786], ["C", "2i", 0.3037, 0.7465, 0.0222], ["C", "2i", 0.3786, 0.2337, 0.5706], ["C", "2i", 0.4858, 0.2793, 0.346], ["C", "2i", 0.4873, 0.3172, 0.4522], ["O", "2i", 0.0289, 0.9272, 0.7008], ["O", "2i", 0.1643, 0.0463, 0.8017], ["O", "2i", 0.2639, 0.8655, 0.0403], ["O", "2i", 0.3945, 0.952, 0.2088], ["O", "2i", 0.434, 0.7274, 0.9265], ["N", "2i", 0.1286, 0.3732, 0.1915], ["N", "2i", 0.1844, 0.1756, 0.0046], ["N", "2i", 0.2763, 0.2641, 0.9111], ["N", "2i", 0.3665, 0.35, 0.8228], ["N", "2i", 0.3806, 0.165, 0.3528], ["H", "2i", 0.0479, 0.7151, 0.6257], ["H", "2i", 0.0669, 0.7297, 0.2599], ["H", "2i", 0.1005, 0.4891, 0.5734], ["H", "2i", 0.1944, -0.0077, 0.4693], ["H", "2i", 0.3012, 0.4804, 0.0112], ["H", "2i", 0.3648, 0.9129, 0.146], ["H", "2i", 0.3755, 0.2609, 0.6555], ["H", "2i", 0.429, 0.5878, 0.5594], ["H", "2i", 0.4329, 0.6574, 0.7482], ["H", "2i", 0.449, 0.0486, 0.804]], "relaxed_in": "r²SCAN+rVV10", "starting_structure": "a measured one from the Crystallography Open Database"}, "values": {"anisotropy_constant_MJ_per_m3": 0.0033, "anisotropy_energy_meV_per_magnetic_atom": 0.0047, "easy_axis": "[0.82 1 −0.93]", "hard_axis": "[0.79 0.76 1]", "direction_is_clear_of_the_known_error": false, "spin_magnetisation_T": 0.09}, "ground_state": {"method": "r²SCAN+rVV10", "program": "dft", "energy_above_hull_meV_per_atom": 233, "magnetic_order": "ferrimagnetic", "kind_of_order_is_decided_in_this_method": false}, "notes_on_the_results": {"notes": ["In the calculated order, spins are opposed in all of the Mn1–Mn2 pairs at 3.78 Å and in all at 5.00 Å. An element's sites are numbered as they come in the structure. The real crystal's pattern can be another.", "Spin–orbit coupling is added to the collinear state by second variation. In r²SCAN the spin moments within atomic spheres are Mn1 −4.17, Mn2 4.14 μB. Without spin–orbit coupling, and on a rough k-mesh, the gap is about 1.6 eV.", "The easiest direction comes out as [0.82 1 −0.93]. Spins along [1 −0.37 −0.07] cost 0.0047 meV per magnetic atom more, and along [0.79 0.76 1], the hardest, 0.0488. The barrier between the first two is K = 0.0033 MJ/m³. K is less than semilocal functionals usually miss by in an insulator, so which direction is easier isn't settled.", "In meV per magnetic atom, the energy along [1 −0.37 −0.07] less that along [0.82 1 −0.93] is made of −0.0049 from spin–orbit coupling in second variation and +0.0096 from the dipolar fields between the atoms (without a sample's shape). Half the change in each element's spin–orbit energy is Mn −0.0054, C −0.0006, O −0.0024, N +0.0034, H +0.0000. That splits what two elements cause together equally between them, and would add up to the first part if second order were exact.", "Orbital moments projected on orthogonalised (Löwdin) atomic orbitals are all under 0.002 μB.", "The anisotropy field 2|K|/M would be 0.098 T and the hardness 0.75, but no field, magnetic hardness or energy product is given as a value, since K's sign isn't settled.", "The dipolar part is summed over the spin density of the run without spin–orbit coupling. It leaves out each atom's field on itself, taking an atom to be all the points that lie nearest to it. With touching spheres as the atoms, it would be +0.0090 meV per magnetic atom, in place of +0.0096.", "In its projected form, r²SCAN sees the spin density only along the direction that is being tested, so a tilt of the spins away from that direction has no exchange field. Symmetry lets the spins cant when they lie along some of these directions. The projected form leaves out the energy of that canting, which can exceed the whole anisotropy, and reverse its sign. Second variation in the multicollinear form, which includes canting but can also give an ion a false anisotropy, above all one of spin ½, would make the whole energy along [1 −0.37 −0.07] less that along [0.82 1 −0.93] +0.0015 meV per magnetic atom, in place of +0.0047, and [0.16 1 −0.63] the easiest direction.", "The finest k-mesh has 128 points, with a smearing of 0.05 eV. The directions are compared by their free energies at that smearing. The PAW data and the cutoff, of 594 eV, are the defaults of the DFT code.", "The remaining notes are on the crystal's structure and ground state.", "Its volume ends 8% smaller than in the measured structure from which it began.", "The magnetic order is undecided, since the lowest states are too close to rank with confidence."]}, "run_times": {"this_property": ["r²SCAN single point (67 atoms, 16 k-points, spin-polarised): 42 s on 8 vCPUs (Intel Xeon).", "NumPy and SciPy, dipolar sum over the spin density: 1.7 min on 8 vCPUs (Intel Xeon).", "r²SCAN single point with force-theorem magnetic anisotropy, continued from the converged state, 3 runs (67 atoms, 16 k-points, spin-polarised): from 1.8 min to 7.5 min (128-point k-mesh for the non-self-consistent bands) on 8 vCPUs (Intel Xeon), summing to 15 min.", "Together these used 2.3 vCPU-hours."]}}